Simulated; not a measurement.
{"formula": "Mg4Au2Ga5", "space_group": "P2/m", "property": "plasma frequency and Fermi velocity", "method": {"name": "r²SCAN", "program": "The DFT code and BoltzTraP2 26.3.1", "known_error": "In our tests on 28 metals, its plasma frequencies missed the measured ones by 13% in the median and were mostly too high, most of all in the magnets Fe and FeSn, at 1.7 and 2.6 times the measured."}, "notes": ["BoltzTraP2 interpolated the bands from 5719 irreducible k-points. The sums over the Fermi surface are at 300 K, without spin–orbit coupling. The plasma frequency is Drude's, unscreened. All electrons are taken to have one mean free path λ, which isn't calculated. Correlations that make electrons heavier are left out."], "values": {"plasma_frequency_eV": 6.27, "rms_fermi_velocity_1e5_m_per_s": 9.5, "resistivity_times_mean_free_path_1e-16_ohm_m2": 12.8, "lowest_plasma_frequency_eV": 5.38, "highest_plasma_frequency_eV": 7.38, "resistivity_times_mean_free_path_along_best_axis_1e-16_ohm_m2": 9.89, "resistivity_times_mean_free_path_along_worst_axis_1e-16_ohm_m2": 16.1}, "structure": {"cell": {"a": 6.878, "b": 3.218, "c": 9.12, "beta": 94.54}, "sites": [["Mg", "2m", 0.2372, 0, 0.5526], ["Mg", "2m", 0.3264, 0, 0.1115], ["Au", "2n", 0.4294, 0.5, 0.3514], ["Ga", "1b", 0, 0.5, 0], ["Ga", "2n", 0.0479, 0.5, 0.2992], ["Ga", "2n", 0.3095, 0.5, 0.8422]], "relaxed_in": "r²SCAN", "starting_structure": "a calculated one from the Alexandria database"}, "ground_state": {"method": "r²SCAN", "program": "dft", "energy_above_hull_meV_per_atom": 54, "magnetic_order": "none"}, "notes_on_the_results": {"notes": ["The plasma frequency is 7.38 eV along b, 5.86 at 10° from the normal to the bc plane and 5.38 at 10° from c, with a root mean square of 6.27. On their own k-mesh, these sums have 0.30 states per eV and atom at the Fermi level.", "The resistivity times λ is 9.89 × 10⁻¹⁶ Ω m² along b, 14.0 at 12° from the normal to the bc plane and 16.1 at 12° from c, with a harmonic mean of 12.8."]}, "run_times": {"this_property": ["r²SCAN single point with band energies, 12 runs (11 atoms, 216 k-points): from 14 s (bands at 105 k-points) to 48 s (bands at 1,907 k-points) on 16 vCPUs (AMD EPYC), summing to 6.0 min.", "BoltzTraP2, band interpolation and Boltzmann transport, 4 runs (11 atoms, 7 bands): from 21 s (105 irreducible k-points) to 63 s (2,093 irreducible k-points) on 4 vCPUs (AMD EPYC), summing to 2.5 min.", "BoltzTraP2, band interpolation and Boltzmann transport (11 atoms, 7 bands, 5,719 irreducible k-points): 1.8 min on 32 vCPUs (Intel Xeon).", "Together these used 2.7 vCPU-hours."]}}